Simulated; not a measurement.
{"formula": "Bi12NbO20", "space_group": "I23", "property": "electric field gradients and quadrupole couplings", "method": {"name": "r²SCAN", "program": "dft", "known_error": "In our tests on 74 crystals, 83 quadrupole couplings of various elements lay typically 10% from the measured ones, and within 25% four times in five, though small ones can be far off."}, "notes": ["The gradients are for atoms at rest. Vzz is the tensor's principal value of largest size. A coupling is the size of eQVzz/h, for the isotope's tabulated quadrupole moment Q (Stone, IAEA, INDC(NDS)-0833, 2021, and for Bi arXiv:2503.19488). A site's number counts its element's sites in the structure's order. The gradients are calculated with harder PAW data than usual, which can change the gradients at elements other than Bi by about a tenth.", "Spin–orbit coupling is left out, which can move the gradients at and beside Bi. In our tests it moved some heavy elements' by next to nothing, and Bi's in Bi₂Se₃ by over half."], "caution": "Some of these results are doubtful; see the notes after them.", "structure": {"cell": {"a": 10.313}, "sites": [["Bi", "24f", 0.0211, 0.1768, 0.3246], ["Nb", "2a", 0, 0, 0], ["O", "8c", 0.1914, 0.1914, 0.1914], ["O", "8c", 0.396, 0.396, 0.396], ["O", "24f", 0.0096, 0.366, 0.7463]], "relaxed_in": "r²SCAN", "starting_structure": "a guess, made by putting other elements into another crystal's structure, and relaxing or resizing it with learned potentials"}, "values": {"sites": {"Bi": {"Vzz_1e21_V_per_m2": -58.4, "asymmetry": 0.25, "Vzz_axis": "at 24° to its shortest bond (to O)", "isotope": "209Bi", "quadrupole_coupling_size_MHz": 596, "highest_NQR_line_MHz": 98.8}, "Nb": {"Vzz_1e21_V_per_m2": 0.0}, "O1": {"Vzz_1e21_V_per_m2": -6.53, "asymmetry": 0.0, "isotope": "17O", "quadrupole_coupling_size_MHz": 4.04, "highest_NQR_line_MHz": 1.21}, "O2": {"Vzz_1e21_V_per_m2": -0.63, "asymmetry": 0.0, "isotope": "17O", "quadrupole_coupling_size_MHz": 0.391, "highest_NQR_line_MHz": 0.117}, "O3": {"Vzz_1e21_V_per_m2": 5.84, "asymmetry": 0.91, "isotope": "17O", "quadrupole_coupling_size_MHz": 3.62, "highest_NQR_line_MHz": 0.97}}}, "ground_state": {"method": "r²SCAN", "program": "dft", "energy_above_hull_meV_per_atom": 31, "magnetic_order": "none"}, "notes_on_the_results": {"notes": ["By Löwdin's projections, Bi's p orbital along the axis of Vzz holds 0.71 electrons, and the two across it 0.53 each on average. These counts move charge from anions to cations, so they compare only between sites with like neighbours, and to about 0.03 electron. In our tests an imbalance of under 0.2 electron followed the gradient poorly.", "At O1, O2 and O3, a coarser mesh of k-points may change the gradient by up to a quarter, or by 0.04 × 10²¹ V/m² where it is small.", "Where the asymmetry is near 1, Vzz's sign and axis say little.", "The remaining notes are on the crystal's structure and ground state.", "The ground state's Fermi level lies about 0.4 eV above a gap of about 2.8 eV, with 1 electron between them for every 33 atoms. A functional without exact exchange, or a high symmetry, can spread out a carrier that the real crystal traps."]}, "run_times": {"this_property": ["r²SCAN single point with electric field gradients, 2 runs (33 atoms, 800 eV cutoff): 22 s (5×5×5 k-mesh) and 54 s (6×6×6 k-mesh) on 16 vCPUs (AMD EPYC).", "r²SCAN single point (33 atoms, 6×6×6 k-mesh): 29 s on 16 vCPUs (AMD EPYC).", "Together these used 28 vCPU-minutes."]}}